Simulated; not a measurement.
{"formula": "YZn11", "space_group": "I4_1/amd", "property": "Bader charges", "method": {"name": "r²SCAN, with Bader's analysis of the density", "program": "our DFT code", "known_error": "In our tests on over 100 crystals, our DFT code's and VASP's mean charges of an element differed by 0.01 e in the median, and by about 0.3 e at most, in perchlorates, where our DFT code's match a calculation with all the electrons."}, "notes": ["Sites are numbered by element in the order of the structure's list, and are given only where an element's atoms differ by 0.05 e or more.", "A Bader charge is not an oxidation state: in a salt it's usually smaller, and in an alloy it also counts how the atoms share the space.", "Our own script averages the atoms' charges, and gives any maximum of the density on a bond between two like atoms of a non-metal or metalloid to those atoms.", "Electrons between the atoms, as in an electride, count as an atom's unless the density has a maximum there."], "structure": {"origin_choice": 2, "cell": {"a": 10.43, "c": 6.707}, "sites": [["Y", "4a", 0, 0.75, 0.125], ["Zn", "4b", 0, 0.25, 0.375], ["Zn", "8d", 0, 0, 0.5], ["Zn", "32i", 0.1216, 0.045, 0.1768]], "relaxed_in": "r²SCAN", "starting_structure": "a calculated one from the Open Quantum Materials Database"}, "values": {"mean_charges_e": {"Y": 1.66, "Zn": -0.15}, "charges_of_unlike_sites_e": {"Zn1": -0.02, "Zn2": -0.14, "Zn3": -0.17}, "mean_basin_volumes_Å3": {"Y": 16.9, "Zn": 15.1}}, "ground_state": {"method": "r²SCAN", "program": "our DFT code", "energy_above_hull_meV_per_atom": 0, "magnetic_order": "none"}, "run_times": {"this_property": ["Our DFT code, r²SCAN single point with Bader charges (24 atoms, 256 k-points): 39 s on 16 vCPUs (Intel Xeon)."]}}